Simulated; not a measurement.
{"formula": "RbPbIO6", "space_group": "P6_322", "property": "relaxed structure and formation energy", "method": {"name": "r²SCAN", "program": "dft", "known_error": "On oxides and halides in our tests, it missed measured formation enthalpies by 0.07 eV per atom and volumes by 1% on average. Its competing phases and elements may have used one too. Put on one zero, their energies agreed within 0.13 meV per atom in nine of ten, but about one magnetic run in fifty ended in another state."}, "notes": ["A learned potential took the relaxation's first steps, and DFT finished it. No distortion of lower symmetry was looked for, except any that an order of spins or orbitals brings, so the crystal may be unstable against one.", "The values with spin–orbit coupling rest on a further run, with no atom moved. All the others leave it out. In our tests on four compounds of Pb, formation energies lay 0.12 eV per atom below measured enthalpies on average without the coupling, and 0.03 below with it.", "The hull is built from a list of measured and predicted phases of these elements, in the same method. Most of those were relaxed by a learned potential and then loosely by DFT, which in a few left the potential's cell as it was.", "Without spin–orbit coupling, which lowers free atoms of Tl, Pb, Bi and Po, the cohesive energy is too high.", "The formation energy is relative to bcc Rb, fcc Pb, solid I₂ and O₂ molecules.", "Our list of phases has no other structure of this formula, so none was compared.", "The gap in r²SCAN is typically 20 to 30% too narrow, by our tests."], "values": {"formation_energy_eV_per_atom": -0.85, "energy_above_hull_meV_per_atom": 33, "cohesive_energy_eV_per_atom": 3.28, "band_gap_eV": 2.05, "gap_is_direct": false, "least_direct_gap_eV": 2.19, "density_g_per_cm3": 5.29, "volume_Å3_per_atom": 17.98, "magnetic_order": "none", "formation_energy_with_spin_orbit_eV_per_atom": -0.812, "band_gap_with_spin_orbit_eV": 2.07, "least_direct_gap_with_spin_orbit_eV": 2.2, "dimensions_of_bonding": 3, "is_polar": false, "nearest_neighbours_Å": {"I–O": 1.9, "Pb–O": 2.18, "Rb–O": 2.9}, "neighbours": {"Rb": "6 O at 2.90 Å [RbO₆ trigonal prism]", "Pb": "6 O at 2.18 Å [PbO₆ octahedron, angles 72 to 97°]", "I": "6 O at 1.90 Å [IO₆ octahedron, angles 85 to 96°]", "O": "1 I at 1.90 Å, 1 Pb at 2.18 Å (I–O–Pb 101°) and 1 Rb at 2.90 Å"}, "lowest_mixture_of_other_formulas": [{"formula": "RbIO3", "space_group": "R3m", "share_of_atoms": 0.556, "formation_energy_eV_per_atom": -1.006, "structure_is_from": "the Materials Project"}, {"formula": "PbO2", "space_group": "P4_2/mnm", "share_of_atoms": 0.333, "formation_energy_eV_per_atom": -0.964, "structure_is_from": "the Materials Project"}, {"formula": "O2", "space_group": "C2/m", "share_of_atoms": 0.111, "formation_energy_eV_per_atom": -0.028, "structure_is_from": "the Materials Project"}], "energy_above_that_mixture_meV_per_atom": 33}, "structure": {"cell": {"a": 5.469, "c": 12.496}, "sites": [["Rb", "2a", 0, 0, 0], ["Pb", "2c", "1/3", "2/3", 0.25], ["I", "2d", "1/3", "2/3", 0.75], ["O", "12i", 0.039, 0.3994, 0.8387]], "relaxed_in": "r²SCAN", "before_relaxation": {"source": "a calculated one from the Materials Project", "space_group": "P6_322", "cell": {"a": 5.56, "c": 12.433}, "sites": [["Rb", "2a", 0, 0, 0], ["Pb", "2c", "1/3", "2/3", 0.25], ["I", "2d", "1/3", "2/3", 0.75], ["O", "12i", 0.0396, 0.4029, 0.8411]]}}, "notes_on_the_results": {"notes": ["Through its 6 O, Pb shares edges with 3 I. Through its 6 O, I shares edges with 3 Pb. That count leaves out Rb.", "The relaxed crystal is itself among the listed phases, one from the Materials Project, and the Materials Project or the COD lists a sample in its space group.", "No moments survive from a start with parallel spins.", "The band gap is indirect, from K to Γ. The least direct gap lies at Γ."]}, "run_times": {"relaxation_and_ground_state": ["r²SCAN single point, 3 runs (18 atoms): from 11 s (32 k-points) to 24 s (50 k-points, spin-polarised) on 4 vCPUs (AMD EPYC), summing to 55 s.", "r²SCAN relaxation (18 atoms, 50 k-points, 6 steps): 27 s on 4 vCPUs (AMD EPYC).", "r²SCAN single point with band energies (18 atoms, 50 k-points, bands at 37 k-points): 15 s on 16 vCPUs (AMD EPYC).", "r²SCAN single point with band energies (18 atoms, 50 k-points, bands at 12 k-points): 17 s on 4 vCPUs (AMD EPYC).", "r²SCAN+SOC single point with band energies (18 atoms, 32 k-points, bands at 10 k-points): 13 s on 16 vCPUs (AMD EPYC).", "Together these used 14 vCPU-minutes."]}}